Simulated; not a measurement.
{"material": "amorphous Al₅₁Si₃₉K₁₀ oxide", "nominal_atomic_percent": {"Al": 19.65, "K": 3.85, "O": 61.46, "Si": 15.03}, "how_its_cells_were_made": "The learned potential PET-MAD-S 1.6 cooled 6 melts of about 102 atoms (starting temperature 3800 to 4300 K) at 84 to 94 K/ps, with its pressure corrected to DFT's, to 45% of their starting temperature, and then to 300 K in a few ps. VASP, in r²SCAN+rVV10 without spin, then relaxed each glass's atoms and volume at 0 K. Springs kept the hot anions from pairing. So fast a quench leaves more disorder than a real glass has, and the composition may really crystallise or unmix.", "cell": "Number 6 of 6. One cell's values scatter about the glass's.", "atoms_in_the_cell": {"Al": 20, "K": 4, "O": 62, "Si": 15}, "structure": {"method": "A learned potential's quench, last relaxed in r²SCAN+rVV10 by our DFT code.", "cubic_cell_side_angstrom": 11.078, "positions_angstrom": {"Al": [[0.05, 0.98, 10.71], [0.06, 1.91, 4.79], [6.64, 9.46, 4.84], [7.34, 8.91, 1.92], [7.46, 2.38, 7.92], [5.78, 1.61, 10.68], [8.79, 6.32, 1.95], [3.18, 8.43, 4.92], [3.02, 3.8, 8.57], [4.23, 10.73, 6.34], [9.53, 3.62, 9.91], [6.78, 0.93, 2.59], [1.83, 1.12, 2.21], [8.1, 8.95, 9.74], [7.33, 3.67, 1.43], [2.68, 6.07, 7.01], [9.37, 8.62, 4.21], [9.85, 7.06, 10.12], [6.33, 11.07, 7.96], [3.39, 0.67, 9.15]], "K": [[1.11, 8.33, 1.2], [3.02, 4.81, 3.13], [9.75, 5.02, 6.6], [5.45, 7.11, 9.37]], "O": [[1.37, 6.13, 5.89], [3.0, 9.99, 9.0], [6.07, 7.89, 1.3], [10.25, 5.25, 9.43], [2.65, 10.68, 2.52], [3.03, 7.44, 8.04], [4.16, 3.05, 5.23], [7.19, 2.59, 2.76], [8.42, 9.75, 5.33], [6.63, 1.44, 9.15], [0.28, 1.05, 3.2], [5.83, 5.15, 5.45], [1.72, 5.06, 8.3], [6.52, 7.73, 5.05], [3.96, 6.94, 5.5], [3.03, 3.54, 0.87], [10.39, 9.66, 3.32], [2.62, 2.17, 8.68], [8.87, 3.21, 8.35], [3.63, 0.51, 4.91], [1.6, 1.96, 5.66], [3.03, 9.43, 6.41], [6.89, 0.8, 0.75], [4.4, 9.37, 4.03], [3.84, 4.65, 7.12], [9.8, 1.02, 5.38], [6.16, 3.19, 7.07], [1.73, 8.05, 4.11], [11.06, 2.83, 10.47], [7.12, 5.52, 1.72], [5.08, 0.7, 2.8], [1.44, 4.85, 10.82], [4.65, 5.65, 0.85], [8.91, 0.46, 2.09], [0.64, 5.83, 3.38], [8.13, 7.23, 9.71], [4.27, 0.9, 10.6], [9.35, 4.92, 2.78], [0.53, 0.03, 9.34], [0.84, 9.01, 7.77], [0.61, 7.16, 9.8], [8.37, 7.83, 2.91], [1.53, 1.67, 0.59], [10.81, 3.57, 4.43], [8.08, 9.65, 0.44], [6.97, 10.14, 3.17], [8.45, 3.66, 0.16], [0.56, 3.71, 1.9], [0.06, 10.81, 1.03], [5.71, 3.26, 0.45], [10.3, 7.4, 4.99], [2.65, 2.25, 3.27], [9.83, 10.44, 7.43], [9.88, 9.02, 9.55], [9.31, 0.81, 10.49], [9.83, 6.95, 0.77], [5.88, 10.25, 6.18], [7.71, 0.81, 6.96], [4.59, 0.52, 7.77], [6.86, 9.71, 8.86], [4.2, 4.41, 9.69], [5.11, 6.38, 3.26]], "Si": [[10.85, 9.93, 8.58], [8.97, 11.08, 6.27], [4.33, 4.16, 0.18], [0.79, 5.6, 9.56], [2.95, 2.05, 4.82], [1.31, 3.36, 0.46], [5.07, 3.95, 6.24], [8.4, 0.21, 0.52], [3.98, 10.82, 3.38], [5.75, 6.4, 1.76], [10.84, 4.46, 3.09], [0.72, 6.89, 4.63], [5.43, 6.59, 4.84], [2.45, 8.94, 7.96], [10.43, 10.99, 2.46]]}}, "density": {"method": "The volume that VASP's r²SCAN+rVV10 gave after the learned potential's quench.", "known_error": "It was 4% from the measured density (root mean square) in 45 oxide glasses and dense films.", "g_per_cm3": 2.58}, "thermal_conductivity": {"method": "Calculated by the harmonic theory of Allen and Feldman, in r²SCAN+rVV10 without spin, by our plane-wave PAW DFT code. That relaxed the cell's atoms again at its volume, to 0.003 eV/Å, and found its force constants by perturbation theory, at 500 eV and Γ. They were interpolated to 4×4×4 wavevectors, with the long-ranged forces of the Born charges. A mode's diffusivity sums its couplings to the others by the heat flux, and we gave that sum's delta function a Gaussian's standard deviation of 1.4 meV, which is four spacings of the lower half of the modes. The modes have Bose–Einstein statistics, and the structure is frozen at every temperature. Anharmonicity, the long free paths of sound waves, any electrons' heat and a film's interfaces are left out.", "known_error": "It usually reads low, and it failed its check on films. For about 55 bulk oxide glasses at room temperature, it gave a median 0.8 of the measured value, and 0.65 to 1.1 for eight in ten. About a quarter of those were measured as diffusivities, which we multiplied by our own heat capacities. For 19 oxide and nitride films the median was 0.8 too, but that range was 0.5 to 1.6, and it predicted the changes between one laboratory's films no better than assuming none. In–Zn and In–Ga–Zn oxides read 0.45 to 0.75, and no oxide of Hf or Zr could be checked. Other temperatures are nearly unchecked, and the cold values can be much lower still, as Si₃N₄'s was at 100 K.", "at_300_k_w_per_m_k": 0.977, "along_x_y_and_z_at_300_k_w_per_m_k": [1.06, 1.01, 0.855], "by_temperature_w_per_m_k": {"100 K": 0.454, "150 K": 0.656, "200 K": 0.799, "250 K": 0.902, "300 K": 0.977, "400 K": 1.08, "500 K": 1.14, "600 K": 1.17}}, "dielectric_response": {"method": "Perturbation theory in r²SCAN+rVV10 by our DFT code, on a shifted 2×2×2 mesh, with the ions' part from the harmonic modes at Γ. One soft mode can dominate that part in a cell.", "known_error": "These weren't themselves checked against measurements. In 356 oxide cells both constants were a median 2% above those of a method in VASP, whose static constant erred by about 25% against measured oxides. That one was 1.6 to 1.8 times too high for five of nine films with much La or Zr, and only 0.4 to 0.6 of the four highest measured constants, those of Nb₂O₅, SrTa₂O₆, LaLuO₃ and a bismuth borate.", "electronic_dielectric_constant": 2.41, "static_dielectric_constant": 6.24, "mean_born_charges_e": {"Al": 2.66, "K": 1.2, "O": -1.69, "Si": 3.14}}, "run_times": ["r²SCAN+rVV10 relaxation, perturbation theory with a field and Allen–Feldman sums in our DFT code (101 atoms): 398 s on 16 vCPUs (AMD EPYC)."]}